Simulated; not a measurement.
{"formula": "Mn5(AsO4)3Cl", "space_group": "P6_3/m", "property": "band gap", "method": {"name": "HSE06, without phonons or spin–orbit coupling", "program": "dft", "known_error": "We have no test on such magnets, and in our tests on 44 magnetic insulators of 3d metals HSE06 missed the measured gap by 0.7 eV on average."}, "notes": ["Excitations within a partly filled d shell can absorb light far below this gap.", "The remaining notes are on the crystal's structure and ground state.", "r²SCAN+U can choose the wrong magnetic order, or give one to a crystal that really has none."], "structure": {"cell": {"a": 9.906, "c": 6.234}, "sites": [["Mn", "4f", "1/3", "2/3", 0.0046], ["Mn", "6h", 0.2765, 0.0426, 0.25], ["As", "6h", 0.4074, 0.3843, 0.25], ["O", "6h", 0.1628, 0.6363, 0.25], ["O", "6h", 0.5389, 0.1453, 0.25], ["O", "12i", 0.0786, 0.3398, 0.538], ["Cl", "2a", 0, 0, 0.25]], "relaxed_in": "r²SCAN+U (U = 1.7 eV on Mn)", "starting_structure": "a measured one from the Crystallography Open Database"}, "values": {"band_gap_eV": 3.49, "gap_type": "direct", "valence_top_at": "Γ", "conduction_bottom_at": "Γ", "least_direct_gap_eV": 3.49, "sizes_of_the_largest_moments_within_atomic_spheres_μB": {"Mn": 4.31}}, "ground_state": {"method": "r²SCAN+U", "program": "dft", "energy_above_hull_meV_per_atom": 3, "band_gap_eV": 2.54, "magnetic_order": "antiferromagnetic"}, "notes_on_the_results": {"notes": ["The valence bands are as high at M, to within 0.01 eV."]}, "run_times": {"this_property": ["HSE06 single point with band energies (42 atoms, 36 k-points, bands at 3 k-points, spin-polarised): 3.6 min on 32 vCPUs (AMD EPYC)."]}}